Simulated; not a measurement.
{"formula": "La3YTe6", "space_group": "P2_1/c", "property": "spin–orbit splittings at the band edges", "method": {"name": "r²SCAN with spin–orbit coupling", "program": "dft", "known_error": "In our tests on 11 semiconductors with no atom heavier than tellurium, r²SCAN's split-off energies were typically 5% under the measured ones (in Carrier and Wei, arXiv:cond-mat/0403409), while its gaps are usually too narrow, and its spin splittings have had only one test against measurement (Sakano et al., arXiv:1205.3005)."}, "notes": ["The bands, and so the gap, were made self-consistent with spin–orbit coupling, with no atom moved.", "The crystal has an inversion, which with time reversal keeps every level twofold, so no band's spins are split.", "Coordinates of k are in the reciprocal axes of the conventional cell.", "The remaining notes are on the crystal's structure and ground state.", "The gap in r²SCAN+rVV10 is typically 20 to 30% too narrow, by our tests.", "With spin–orbit coupling a gap in r²SCAN+rVV10 is usually too narrow, so it needn't be nearer the real one than the gap without."], "caution": "The crystal's structure or ground state is in some doubt; see the notes after the results.", "structure": {"cell": {"a": 7.491, "b": 8.429, "c": 13.425, "beta": 122.39}, "sites": [["La", "2a", 0, 0, 0], ["La", "4e", 0.3047, 0.1149, 0.7552], ["Y", "2d", 0.5, 0, 0.5], ["Te", "4e", 0.0963, 0.0545, 0.2582], ["Te", "4e", 0.2446, 0.6731, 0.0783], ["Te", "4e", 0.4195, 0.1821, 0.075]], "relaxed_in": "r²SCAN+rVV10", "starting_structure": "a calculated one from the Alexandria database"}, "values": {"r²SCAN_gap_without_the_coupling_eV": 1.44, "r²SCAN_gap_with_the_coupling_eV": 1.24, "valence_top_at": "Γ", "conduction_bottom_at": "zone-boundary point k = (0.5, 0.5, −0.5)", "valence_spin_splitting_meV": 0, "valence_spin_splitting_coefficient_α_eV_Å": 0, "conduction_spin_splitting_meV": 0, "conduction_spin_splitting_coefficient_α_eV_Å": 0}, "ground_state": {"method": "r²SCAN+rVV10", "program": "dft", "energy_above_hull_meV_per_atom": 70, "magnetic_order": "none"}, "notes_on_the_results": {"notes": ["Without the coupling, the valence edge at Γ has three levels within 237 meV. With it, the second pair of levels there lies 160 meV lower than the first, and the third 626 meV lower. The closest fit to one threefold level has a split-off energy of 520 meV. That doesn't count as a value, since without the coupling another level lies 407 meV lower, and the coupling here may be strong enough to mingle the two.", "Without the coupling, the conduction edge isn't a threefold level that lies clear of the other bands, so it gets no split-off energy.", "The remaining notes are on the crystal's structure and ground state.", "The crystal lies 70 meV per atom above another structure of this formula, one built by analogy with a form of La₃LuSe₆, in space group Pnnm.", "The ground state's band edges weren't searched for again with spin–orbit coupling, so its gap with that may be too wide."]}, "run_times": {"this_property": ["r²SCAN single point (20 atoms, 18 k-points): 21 s on 4 vCPUs (Intel Xeon).", "r²SCAN single point (20 atoms, 60 k-points): 20 s on 16 vCPUs (Intel Xeon).", "r²SCAN single point with band energies, 2 runs (20 atoms, 18 k-points): 22 s (bands at 27 k-points) and 27 s (bands at 56 k-points) on 16 vCPUs (Intel Xeon).", "r²SCAN+SOC single point with band energies (20 atoms, 18 k-points, with a search for the band edges over many further k-points): 75 s on 16 vCPUs (Intel Xeon).", "Together these used 40 vCPU-minutes."]}}